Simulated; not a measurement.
{"formula": "Mg8B5N10I", "space_group": "Imma", "property": "relaxed structure and formation energy", "method": {"name": "r²SCAN", "program": "dft", "known_error": "On compounds other than oxides and halides in our tests, it missed measured formation enthalpies by 0.06 eV per atom and volumes by 1.6% on average. Its competing phases and elements may have used any of our builds. Put on one zero, their energies agreed within 0.13 meV per atom in nine of ten, but about one magnetic run in fifty ended in another state."}, "notes": ["A learned potential took the relaxation's first steps, and DFT finished it. No distortion of lower symmetry was looked for, except any that an order of spins or orbitals brings, so the crystal may be unstable against one.", "The values with spin–orbit coupling rest on a further run, with no atom moved. All the others leave it out.", "The hull is built from a list of measured and predicted phases of these elements, in the same method. Most of those were relaxed by a learned potential and then loosely by DFT, which in a few left the potential's cell as it was.", "A label such as Mg1 counts that element's sites, in the structure's order.", "Our list of phases has no other structure of this formula, so none was compared.", "The gap in r²SCAN is typically 20 to 30% too narrow, by our tests."], "values": {"formation_energy_eV_per_atom": -1.119, "energy_above_hull_meV_per_atom": 13, "cohesive_energy_eV_per_atom": 5.03, "band_gap_eV": 3.18, "gap_is_direct": false, "least_direct_gap_eV": 3.2, "density_g_per_cm3": 2.42, "volume_Å3_per_atom": 14.72, "magnetic_order": "none", "formation_energy_with_spin_orbit_eV_per_atom": -1.118, "band_gap_with_spin_orbit_eV": 3.18, "least_direct_gap_with_spin_orbit_eV": 3.2, "dimensions_of_bonding": 3, "is_polar": false, "nearest_neighbours_Å": {"B–N": 1.33, "Mg–N": 2.04, "Mg–I": 2.88}, "neighbours": {"Mg1 and Mg2": "4 N at 2.05 to 2.14 Å [MgN₄, with angles of 91 to 143°]", "Mg3": "4 N (2 at 2.04 and 2 at 2.06 Å) [MgN₄ tetrahedron, angles 93 to 121°]", "Mg4": "3 N (1 at 2.05 and 2 at 2.07 Å), 3 B (1 at 2.76 and 2 at 2.78 Å) and 1 I at 2.88 Å", "B1, B2 and B3": "2 N at 1.33 to 1.34 Å (177 to 178° apart)", "N1, N2 and N3": "1 B at 1.33 to 1.34 Å and 3 Mg at 2.04 to 2.14 Å", "I": "2 Mg at 2.88 Å (148° apart)"}, "shortest_distances_of_other_pairs_Å": {"Mg–Mg": 2.84}, "lowest_mixture_of_other_formulas": [{"formula": "Mg3N2", "space_group": "Ia-3", "share_of_atoms": 0.521, "formation_energy_eV_per_atom": -0.922, "structure_is_from": "the Materials Project"}, {"formula": "BN", "space_group": "P6_3/mmc", "share_of_atoms": 0.417, "formation_energy_eV_per_atom": -1.379, "structure_is_from": "the Materials Project"}, {"formula": "MgI2", "space_group": "P-3m1", "share_of_atoms": 0.062, "formation_energy_eV_per_atom": -1.23, "structure_is_from": "the Materials Project"}], "energy_above_that_mixture_meV_per_atom": 13}, "measured": ["Measured at an unlisted temperature: a = 9.350 Å, b = 13.535 Å and c = 11.194 Å (Somer et al., Zeitschrift für anorganische und allgemeine Chemie, 2004; COD 1511546). The relaxed volume is 0.2% smaller. In the measured cell, the relaxed fractional coordinates put every atom within 0.01 Å of its measured place.", "Measured: volume 14.76 Å³/atom (diffraction)."], "structure": {"cell": {"a": 9.347, "b": 13.526, "c": 11.18}, "sites": [["Mg", "8f", 0.2487, 0, 0], ["Mg", "8g", 0.25, 0.0657, 0.25], ["Mg", "8g", 0.25, 0.6452, 0.25], ["Mg", "8i", 0.2039, 0.25, 0.0252], ["B", "4e", 0, 0.25, 0.8463], ["B", "8h", 0, 0.0443, 0.6481], ["B", "8h", 0, 0.1138, 0.0994], ["N", "8i", 0.1425, 0.25, 0.8492], ["N", "16j", 0.1424, 0.0432, 0.65], ["N", "16j", 0.1431, 0.1152, 0.0972], ["I", "4e", 0, 0.25, 0.4031]], "relaxed_in": "r²SCAN", "before_relaxation": {"source": "a measured one from the Crystallography Open Database", "space_group": "Imma", "cell": {"a": 9.35, "b": 13.535, "c": 11.194}, "sites": [["Mg", "8f", 0.2489, 0, 0], ["Mg", "8g", 0.25, 0.0663, 0.25], ["Mg", "8g", 0.25, 0.6452, 0.25], ["Mg", "8i", 0.2049, 0.25, 0.0251], ["B", "4e", 0, 0.25, 0.8462], ["B", "8h", 0, 0.0448, 0.6483], ["B", "8h", 0, 0.114, 0.1], ["N", "8i", 0.1422, 0.25, 0.8496], ["N", "16j", 0.1423, 0.0436, 0.6498], ["N", "16j", 0.1431, 0.1155, 0.0972], ["I", "4e", 0, 0.25, 0.403]]}}, "notes_on_the_results": {"notes": ["Through their 4 N, Mg1 and Mg3 each share edges with 2 Mg, and corners with 4 Mg (Mg–N–Mg 108 to 113°). Through its 4 N, Mg2 shares edges with 3 Mg, and corners with 2 Mg (Mg–N–Mg 118°). Through its 3 N and 1 I, Mg4 shares corners with 7 Mg (Mg–N/I–Mg 108 to 148°). That count leaves out B.", "The formation energy is relative to hcp Mg, α-rhombohedral B, N₂ molecules and solid I₂.", "The relaxed crystal is itself among the listed phases, one from the Materials Project, and the Materials Project or the COD lists a sample in its space group.", "No moments survive from a start with parallel spins.", "The band gap is indirect, from the zone-boundary point k = (0, 1, 0) to Γ. The least direct gap lies at Γ. Here k is in the reciprocal axes of the conventional cell."]}, "run_times": {"relaxation_and_ground_state": ["The learned potential PET-MAD, first guess at the structure, which DFT may not use (48 atoms): 17 s on 4 vCPUs (Intel Xeon).", "r²SCAN single point, 2 runs (48 atoms): 13 s (16 k-points, spin-polarised) and 19 s (72 k-points) on 16 vCPUs (AMD EPYC).", "r²SCAN single point (48 atoms, 16 k-points): 21 s on 4 vCPUs (AMD EPYC).", "r²SCAN relaxation (48 atoms, 16 k-points, 4 steps): 13 s on 16 vCPUs (AMD EPYC).", "r²SCAN single point with band energies, 2 runs (48 atoms, 16 k-points): 13 s (bands at 15 k-points) and 22 s (bands at 46 k-points) on 16 vCPUs (AMD EPYC).", "r²SCAN+SOC single point with band energies (48 atoms, 16 k-points, bands at 10 k-points): 31 s on 16 vCPUs (AMD EPYC).", "Together these used 32 vCPU-minutes."]}}